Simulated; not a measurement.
{"formula": "MgCdO2", "space_group": "Cm", "property": "point defect", "of": {"defect": "Mg vacancy", "site": ["Mg", "2a", 0, 0, 0]}, "method": {"name": "HSE06 supercell at one k-point, with the atoms held where r²SCAN left them after a search in PBEsol, and corrected for its size", "program": "VASP 6.6.1, with our DFT code for the band gap and the permittivities, and pydefect 0.10.1 for the correction", "known_error": "This sort of defect wasn't checked systematically, but donors' levels deeper than 0.1 eV were 0.3 eV from measured ones on average, and anion vacancies' 0.5 eV; it binds localised holes less deeply than our study in r²SCAN, by up to 2 eV in the widest gaps."}, "notes": ["VASP then ran HSE06 on six of the defect's structures and on the perfect cell, with the atoms held. Those are the states that were stable in r²SCAN or might become so, and the hybrid hasn't tested any other charge. The valence-band top is the perfect cell's highest level, moved by r²SCAN's step from its k-point to the true top, and the gap of 2.4 eV is HSE06's by our DFT code.", "The remaining notes are on the crystal's structure and ground state.", "The gap of an oxide of Zn, Cd, In or tetravalent Sn in r²SCAN is often half the real one."], "caution": "Some of these results are doubtful; see the notes after them.", "structure": {"cell": {"a": 11.229, "b": 3.363, "c": 5.952, "beta": 99.67}, "sites": [["Mg", "2a", 0, 0, 0], ["Mg", "2a", 0.2581, 0, 0.7583], ["Cd", "2a", 0.5074, 0, 0.5137], ["Cd", "2a", 0.7488, 0, 0.2342], ["O", "2a", 0.0811, 0, 0.7308], ["O", "2a", 0.3088, 0, 0.4593], ["O", "2a", 0.549, 0, 0.1668], ["O", "2a", 0.8222, 0, 0.9148]], "relaxed_in": "r²SCAN", "starting_structure": "a calculated one from the Alexandria database"}, "values": {"stable_charges": null, "transition_levels": null}, "ground_state": {"method": "r²SCAN", "program": "our DFT code", "energy_above_hull_meV_per_atom": 121, "magnetic_order": "none"}, "notes_on_the_results": {"notes": ["Charges from +4 to −2 were calculated, in a supercell of 72 atoms whose images lie 10.1 Å apart. There, at one mean-value k-point, away from Γ, VASP relaxed 55 defect structures with PBEsol, and then, with r²SCAN, the best at each charge that the defect held. A relaxation stops, often at its first step in the second functional, once it is predicted to gain under 4 meV more in the first or 8 meV in the second, and that gain is counted. One that runs out of steps may have up to 50 meV left. The size correction (after Kumagai and Oba) uses a static permittivity of 7.3 to 8.1 by axis. Of two sites it is on the one that is lowest at a charge of −2, by 0.14 eV in PBEsol. Its other charges were started only there, and on another site its levels may differ.", "Its levels in HSE06 aren't settled, since not every run finished soundly.", "Counting from the valence-band top, the study from r²SCAN's energies, in the same gap, has (+2/−1) unsettled at 0.66 eV; (−1/−2) at 1.96 eV. That study's energy at a charge of −1 isn't plain r²SCAN's, whose self-interaction tends to spread a carrier. The trapped hole's energy is taken from its orbital, as calculated in the same structure without that carrier.", "These further numbers aren't settled. By HSE06's own states, at +2, +1, 0, −1 and −2, (+2/−1) lies 0.89 eV above the valence-band top, and (−1/−2) lies 0.78 eV below the conduction-band bottom.", "The remaining notes are on the crystal's structure and ground state.", "Another structure of this formula, one from OQMD in space group R-3m, lies 62 meV per atom below the crystal."]}, "run_times": {"this_property": ["Our DFT code, r²SCAN single point (8 atoms, 80 k-points): 5 s on 4 vCPUs (AMD EPYC).", "Our DFT code, HSE06 single point (8 atoms, 128 k-points): 41 s on 16 vCPUs (AMD EPYC).", "Our DFT code, r²SCAN single point with band energies (8 atoms, 225 k-points, bands at 4 k-points): 7 s on 4 vCPUs (AMD EPYC).", "Our DFT code, r²SCAN DFPT Γ-point phonons, permittivity and Born charges with their ground state (8 atoms, 216 k-points, further k-points of its own for the field's response): 83 s on 16 vCPUs (AMD EPYC).", "pydefect, finite-size charge corrections, 67 runs: 2 to 3 s each on 4 vCPUs (AMD EPYC), summing to 2.5 min.", "Its runs, timed or not, include those on the perfect crystal, and the semilocal search for the defect's structures."]}}